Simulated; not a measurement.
{"formula": "Y3Mg2Cu7", "space_group": "R-3m", "property": "orbital make-up of the electronic states", "method": {"name": "r²SCAN, with Löwdin's projections of the states", "program": "our DFT code", "known_error": "In our tests on 61 crystals, our DFT code and VASP agreed within 0.05 eV on a centre and 1 point on a share nine times in ten, but another choice of orbitals often changes a share by 10 to 60% of itself, and typically moves a centre by 0.1 eV, or by 0.3 for an early metal's d and 0.7 for a metal's p."}, "notes": ["Our DFT code projects the states on free atoms' orbitals, made orthogonal by Löwdin's method, and our own script averages over energy, so counts and shares are approximate.", "A shell's centre is the mean energy of the middle 80% of its filled states, over all its element's atoms, and its marks are the means around their 10% and 90% points. Its count includes its share of the bonds, so a formally empty shell has one too.", "Energies are from the Fermi level, and states are counted down to −12 eV, or −17 for Y 4d. A shell may have gaps between its marks, so its centre is a mean and needn't be a level. Weight in a distant band can pull a mark far out, and the centre too.", "Densities of states are of both spins, and are converged to about 5%, except beside narrow peaks and in dips. Those at the Fermi level are averaged over about 0.1 eV, so beside a steep edge they take in its tail.", "The rest of the states lies in shells that aren't named, such as most elements' outer s, or in no orbital, as between the atoms. Most metals' empty p shells aren't projected on, so their neighbours' counts and shares take in part of that weight.", "The d shell of Y is wide enough to take in part of the neighbours' states, so its weight in the filled states and at the Fermi level can be too high."], "values": {"filled_shells": {"Y 4d": {"electrons_per_atom": 2.4, "centre_eV": -2.04, "lower_mark_eV": -4.7, "upper_mark_eV": -0.2}, "Cu 3d": {"electrons_per_atom": 9.7, "centre_eV": -3.11, "lower_mark_eV": -3.9, "upper_mark_eV": -2.2}}, "states_at_the_fermi_level_per_eV_per_atom": 0.63, "mean_states_per_eV_per_atom_in_ranges_from_the_fermi_level": {"−1.5 to 0 eV": 0.52, "−0.3 to 0 eV": 0.58, "0 to 0.3 eV": 0.63, "0 to 1.5 eV": 0.65}, "shares_at_the_fermi_level_percent": {"Y 4d": 49, "Cu 3d": 11, "the rest": 39}, "states_at_the_fermi_level_per_eV_per_atom_of_its_element": {"Y 4d": 1.24, "Cu 3d": 0.12}}, "structure": {"cell": {"a": 5.32, "c": 25.065}, "sites": [["Y", "3a", 0, 0, 0], ["Y", "6c", 0, 0, 0.1394], ["Mg", "6c", 0, 0, 0.3331], ["Cu", "3b", 0, 0, 0.5], ["Cu", "18h", 0.1659, 0.8341, 0.2472]], "relaxed_in": "r²SCAN", "starting_structure": "a calculated one from the Alexandria database"}, "ground_state": {"method": "r²SCAN", "program": "our DFT code", "energy_above_hull_meV_per_atom": 95, "magnetic_order": "none"}, "notes_on_the_results": {"notes": ["Within 1.5 eV of the Fermi level the density of states, per eV and atom and averaged over about 0.1 eV, is highest (1.06) at +1.00 eV. It stays above half of that from +0.68 to +1.23 eV. Within 1.5 eV of the Fermi level it is lowest (0.34) at the lower end of that range."]}, "run_times": {"this_property": ["Our DFT code, r²SCAN single point with density of states (12 atoms, 8×8×8 k-mesh, 15×15×15 k-mesh for the density of states): 76 s on 16 vCPUs (Intel Xeon)."]}}